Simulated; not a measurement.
{"formula": "Sc3NbRh4", "space_group": "P4/mmm", "property": "relaxed structure and formation energy", "method": {"name": "r²SCAN", "program": "dft", "known_error": "On alloys and other crystals with few anions or none in our tests, it missed measured formation enthalpies by 0.05 eV per atom and volumes by 1.5% on average. Its competing phases and elements may have used any of our builds. Put on one zero, their energies agreed within 0.13 meV per atom in nine of ten, but about one magnetic run in fifty ended in another state."}, "notes": ["A learned potential took the relaxation's first steps, and DFT finished it. No distortion of lower symmetry was looked for, except any that an order of spins or orbitals brings, so the crystal may be unstable against one.", "The hull is built from a list of measured and predicted phases of these elements, in the same method. Most of those were relaxed by a learned potential and then loosely by DFT, which in a few left the potential's cell as it was.", "In our tests the cohesive energies of 22 transition metals missed by 0.4 eV per atom on average, and a compound carries its elements' errors in proportion.", "The states at the Fermi level are averaged over about 0.1 eV.", "A label such as Sc1 counts that element's sites, in the structure's order.", "The formation energy is relative to hcp Sc (ferromagnetic in r²SCAN, unlike the real metal; the moments lower that metal by about 40 meV per Sc atom), bcc Nb and fcc Rh.", "Our list of phases has no other structure of this formula, so none was compared."], "values": {"formation_energy_eV_per_atom": -0.858, "energy_above_hull_meV_per_atom": 60, "cohesive_energy_eV_per_atom": 5.89, "band_gap_eV": 0.0, "states_at_fermi_level_per_eV_per_atom": 0.62, "unenhanced_sommerfeld_coefficient_mJ_per_K2_per_mol_of_atoms": 1.46, "density_g_per_cm3": 8.12, "volume_Å3_per_atom": 16.34, "magnetic_order": "none", "dimensions_of_bonding": 3, "is_polar": false, "nearest_neighbours_Å": {"Sc–Rh": 2.76, "Nb–Rh": 2.78}, "neighbours": {"Sc1": "8 Rh at 2.77 Å and 6 Sc (4 at 3.12 and 2 at 3.33 Å)", "Sc2": "8 Rh (4 at 2.76 and 4 at 2.79 Å), 5 Sc (4 at 3.12 and 1 at 3.33 Å) and 1 Nb at 3.39 Å", "Nb": "8 Rh at 2.78 Å, 4 Nb at 3.12 Å and 2 Sc at 3.39 Å", "Rh1": "8 Sc (4 at 2.76 and 4 at 2.77 Å) and 4 Rh at 3.12 Å", "Rh2": "4 Nb at 2.78 Å, 4 Sc at 2.79 Å and 4 Rh at 3.12 Å"}, "lowest_mixture_of_other_formulas": [{"formula": "ScRh", "space_group": "Pm-3m", "share_of_atoms": 0.75, "formation_energy_eV_per_atom": -1.075, "structure_is_from": "the Materials Project"}, {"formula": "NbRh", "space_group": "P4/mmm", "share_of_atoms": 0.25, "formation_energy_eV_per_atom": -0.452, "structure_is_from": "the Materials Project"}], "energy_above_that_mixture_meV_per_atom": 60}, "structure": {"cell": {"a": 3.118, "c": 13.444}, "sites": [["Sc", "1a", 0, 0, 0], ["Sc", "2g", 0, 0, 0.2476], ["Nb", "1b", 0, 0, 0.5], ["Rh", "2h", 0.5, 0.5, 0.1246], ["Rh", "2h", 0.5, 0.5, 0.3743]], "relaxed_in": "r²SCAN", "before_relaxation": {"source": "a calculated one from the Alexandria database", "space_group": "P4/mmm", "cell": {"a": 3.15, "c": 13.4}, "sites": [["Sc", "1a", 0, 0, 0], ["Sc", "2g", 0, 0, 0.2488], ["Nb", "1b", 0, 0, 0.5], ["Rh", "2h", 0.5, 0.5, 0.1246], ["Rh", "2h", 0.5, 0.5, 0.3735]]}}, "notes_on_the_results": {"notes": ["No lower state came from starting with parallel or opposed spins."]}, "run_times": {"relaxation_and_ground_state": ["The learned potential PET-MAD, first guess at the structure, which DFT may not use (8 atoms): 9 s on 4 vCPUs (AMD EPYC).", "r²SCAN single point, 9 runs: from 4 s (8 atoms, 256 k-points, light settings) to 36 s (16 atoms, 128 k-points, spin-polarised, light settings) on 4 vCPUs (AMD EPYC), summing to 2.0 min.", "r²SCAN single point (16 atoms, 128 k-points, spin-polarised, light settings): 15 s on 16 vCPUs (Intel Xeon).", "r²SCAN relaxation (8 atoms, 288 k-points, 7 steps): 12 s on 4 vCPUs (AMD EPYC).", "r²SCAN single point with band energies (8 atoms, 324 k-points, bands at 175 k-points): 24 s on 4 vCPUs (AMD EPYC).", "Together these used 15 vCPU-minutes."]}}